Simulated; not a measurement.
{"formula": "Si", "space_group": "Fd-3m", "property": "relaxed structure and ground state", "method": {"name": "vdW-DF2", "program": "VASP 6.6.1", "in_general": "The crystal is relaxed with density functional theory in VASP, a plane-wave PAW code, using vdW-DF2, a nonlocal van der Waals functional, with spin. DFT starts from a learned potential's guess (PET-MAD or PET-OMat) where that lies near the starting structure, and from the starting structure too where the guess goes far. A few collinear magnetic orders are tried wherever a moment survives, and the relaxation keeps the starting symmetry unless such an order lowers it. All this is at 0 K, for perfectly ordered crystals, without zero-point energy, spin–orbit coupling or a Hubbard U. VASP gives the energies, forces and stresses, and our own optimiser moves the atoms and the cell, with the stress corrected for the finite cutoff."}, "values": {"volume_Å3_per_atom": 21.22, "density_g_per_cm3": 2.2, "formation_energy_eV_per_atom": 0.0, "band_gap_eV": 0.97, "least_direct_gap_eV": 2.56, "magnetic_order": "none"}, "structure": {"origin_choice": 2, "cell": {"a": 5.537}, "sites": [["Si", "8a", 0.125, 0.125, 0.125]], "relaxed_in": "vdW-DF2", "starting_structure": "a measured one from the Crystallography Open Database", "before_relaxation": {"space_group": "Fd-3m", "origin_choice": 2, "cell": {"a": 5.431}, "sites": [["Si", "8a", 0.125, 0.125, 0.125]]}}, "measured": ["Measured at an unlisted temperature: a = 5.431 Å (Nyman et al., Journal of the American Chemical Society, 2009; COD 4104917). The relaxed volume is 6.0% larger."], "notes_on_the_results": {"notes": ["Relaxed Si: space group Fd-3m, 2 atoms in the primitive cell, 21.22 Å³ per atom, 2.20 g/cm³", "Neighbours: Si has 4 Si at 2.40 Å [tetrahedron].", "Formation energy: 0.000 eV per atom, from Si (space group Fd-3m).", "Magnetism: no moments survive from a start with parallel spins.", "Band gap (vdW-DF2): 0.97 eV, indirect, from Γ to a point near k = (0.84, 0, 0). The least direct gap is 2.56 eV, at L. Here k is in the reciprocal axes of the conventional cell."]}, "run_times": {"this_calculation": ["VASP, vdW-DF2 single point, 2 runs (2 atoms): 9 s (8×8×8 k-mesh) and 34 s (5×5×5 k-mesh, spin-polarised, light settings) on 16 vCPUs (AMD EPYC).", "The learned potential PET-OMat, finite-difference Hessian to precondition DFT's relaxation (2 atoms): 10 s on 4 vCPUs (AMD EPYC).", "VASP, vdW-DF2 relaxation (2 atoms, 6×6×6 k-mesh, 3 steps): 16 s on 16 vCPUs (AMD EPYC).", "VASP, vdW-DF2 single point with band energies (2 atoms, 8×8×8 k-mesh, bands at 160 k-points): 27 s on 16 vCPUs (AMD EPYC).", "Together these used 24 vCPU-minutes."]}}